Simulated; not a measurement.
{"formula": "Hf4CN", "space_group": "Imma", "property": "Bader charges", "method": {"name": "r²SCAN, with Bader's analysis of the density", "program": "our DFT code", "known_error": "In our tests on over 100 crystals, our DFT code's and VASP's mean charges of an element differed by 0.01 e in the median, and by about 0.3 e at most, in perchlorates, where our DFT code's match a calculation with all the electrons."}, "notes": ["Sites are numbered by element in the order of the structure's list, and are given only where an element's atoms differ by 0.05 e or more.", "A Bader charge is not an oxidation state: in a salt it's usually smaller, and in an alloy it also counts how the atoms share the space.", "Our own script averages the atoms' charges, and gives any maximum of the density on a bond between two like atoms of a non-metal or metalloid to those atoms.", "Electrons between the atoms, as in an electride, count as an atom's unless the density has a maximum there.", "The values leave out spin–orbit coupling."], "values": {"mean_charges_e": {"Hf": 1.1, "C": -2.37, "N": -2.03}, "charges_of_unlike_sites_e": {"Hf1": 1.04, "Hf2": 1.16}, "mean_basin_volumes_Å3": {"Hf": 17.2, "C": 14.2, "N": 12.0}}, "structure": {"cell": {"a": 6.457, "b": 6.476, "c": 9.102}, "sites": [["Hf", "8h", 0, 0.0091, 0.2473], ["Hf", "8i", 0.2447, 0.25, 0.0031], ["C", "4a", 0, 0, 0], ["N", "4c", 0.25, 0.25, 0.25]], "relaxed_in": "r²SCAN", "starting_structure": "a calculated one from the Alexandria database"}, "ground_state": {"method": "r²SCAN", "program": "our DFT code", "energy_above_hull_meV_per_atom": 52, "magnetic_order": "none"}, "notes_on_the_results": {"notes": ["The remaining notes are on the crystal's structure and ground state.", "Another structure of this formula, one from Alexandria in space group I4_1md, lies 14 meV per atom below the crystal."]}, "run_times": {"this_property": ["Our DFT code, r²SCAN single point with Bader charges (12 atoms, 480 k-points): 65 s on 16 vCPUs (AMD EPYC)."]}}